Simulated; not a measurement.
{"material": "P6₃mc AlN(10-10) on Pnma NiSi(011)", "what": "A dielectric film's permittivity, and the inverse capacitance of its ideal interface, calculated in r²SCAN+rVV10", "check_against_measurements": "The interface capacitance from this method failed its check against measurements, so it is only an ideal, abrupt interface's and shouldn't be taken for a real device's. On six measured capacitors it did worse than guessing, being about 60 m²/F too low for two of amorphous Al₂O₃, for which sapphire stood in, and from 7 too low to 9 too high for the others. The permittivities were far better than guessing, but also missed the bars that were set beforehand: the static one through a few crystals with soft modes, and the electronic one narrowly.", "cell": {"method": "Both lattices are from r²SCAN+rVV10 in VASP, and the electrode is strained to fit the film. This is the pair's smallest fit, whose faces needn't be those that would grow. The learned potential PET-MAD, with D3's dispersion, relaxed 32 placings and chose the endings and how the two lie. r²SCAN+rVV10 in our DFT code then relaxed the stack to 0.01 eV/Å, within any symmetry that it nearly had, and with the electrode's last 3 Å held where that potential left it. The DFT runs have no spin. It wasn't searched for unstable modes, and nothing tests whether the two would react.", "film": {"bulk_lattice_lengths_A": [3.102, 3.102, 4.972], "atoms": 64, "thickness_between_outer_atoms_A": 19.8, "plane_at_the_interface_before_relaxing": "2 Al and 2 N"}, "electrode": {"bulk_lattice_lengths_A": [5.109, 3.329, 5.567], "atoms": 32, "thickness_between_outer_atoms_A": 10.9, "plane_at_the_interface_before_relaxing": "2 Si", "strain_in_the_plane": "−2.7% and −4.4%"}, "shortest_distance_across": "1.79 Å, from the electrode's Si to the film's N"}, "definitions": "The permittivity is along the film's normal. For a film of thickness t, 1/C per area is t/(ε ε₀) plus this one interface's inverse capacitance, and a capacitor's other interface adds its own. t counts from where the film would begin if all its atoms had the density of its middle, and each Å by which that plane is moved into the film adds 11.29/ε m²/F. A negative value only means that the film acts thinner than t. The added oxide thickness is the same quantity in Å of SiO₂. The electrode's imperfect screening is included. A small part of that, the Fermi level's rise within its bands, was worked out from its levels outside the program. Here t counts from 0.64 Å above the electrode's highest atom. Our DFT code's own output counts t from the input's dielectric_boundary, midway between the two sides, and lacks that small part, so it prints another value.", "with_relaxed_ions": {"method": "r²SCAN+rVV10, on 5×4 k-points with 0.15 eV of Gaussian smearing. A charged sheet over the film draws in 3×10¹² electrons per cm², and the values come from a straight line through the potential's change in the film. The ions relax in its field, at 0 K, with the film free along its normal and in shear but clamped in its plane. Constant forces cancel those that the first relaxation left.", "program": "Our DFT code (PAW, 500 eV)", "known_error": "The permittivity was a median of 4% from measurements at room temperature, on 39 crystals, but four of the five measured above 30 came out 18 to 110% too high. The inverse capacitance failed its check, and in trials on about 40 stacks a thicker film, a tighter relaxation or an electrode's finer k-mesh moved it by up to 0.8 m²/F, but for one that then fell into another structure.", "errors_from_the_lines_bend_and_any_leak_alone": {"permittivity": 0.07, "inverse_capacitance_m2_per_F": 0.1}, "static_permittivity": 7.87, "inverse_interface_capacitance_m2_per_F": -0.6, "added_oxide_thickness_A": -0.2}, "with_frozen_ions": {"method": "r²SCAN+rVV10, on 5×4 k-points with 0.15 eV of Gaussian smearing. A charged sheet over the film draws in 3×10¹² electrons per cm², and the values come from a straight line through the potential's change in the film. The ions are frozen.", "program": "Our DFT code (PAW, 500 eV)", "known_error": "The permittivity was 5% too high on average, against 36 measured crystals. This inverse capacitance wasn't compared with measurements. A k-mesh twice as fine moved it by up to 0.3 m²/F on ten electrodes. VASP repeated it within 0.5 on five of the six stacks that had a value in both codes.", "errors_from_the_lines_bend_and_any_leak_alone": {"permittivity": 0.02, "inverse_capacitance_m2_per_F": 0.1}, "electronic_permittivity": 4.2, "inverse_interface_capacitance_m2_per_F": -0.4, "added_oxide_thickness_A": -0.1}, "bulk_crystal": {"method": "The dielectric response of the film's bulk crystal in r²SCAN+rVV10, along the film's normal, at 0 K and in a fixed cell", "program": "our DFT code", "known_error": "Against measurements, the electronic value was 5% too high on average (41 crystals). The static one was a median of 5% off (43), but up to 60% too high where a mode is soft, and over three times too high in rutile.", "pressure_at_this_lattice_GPa": 0.3, "static_permittivity": 7.74, "electronic_permittivity": 4.19}, "structure": {"about": "As relaxed above. The first 64 atoms are the film's.", "cell_in_the_plane_A": [[0.0, 4.972], [-6.203, 0.0]], "symbols": "Al N Al N Al N Al N Al N Al N Al N Al N Al N Al N Al N Al N Al N Al N Al N Al N Al N Al N Al N Al N Al N Al N Al N Al N Al N Al N Al N Al N Al N Al N Al N Al N Si Si Ni Ni Ni Ni Si Si Si Si Ni Ni Ni Ni Si Si Si Si Ni Ni Ni Ni Si Si Si Si Ni Ni Ni Ni Si Si", "positions_A": "-1.93 4.91 37.90; -1.93 3.17 38.10; -3.48 2.58 37.34; -3.48 0.68 37.26; -0.38 5.03 35.42; -0.38 3.14 35.46; -1.93 2.56 34.58; -1.93 0.66 34.56; -1.93 5.04 32.77; -1.93 3.14 32.77; -3.48 2.56 31.88; -3.48 0.66 31.88; -0.38 5.04 30.08; -0.38 3.14 30.09; -1.93 2.56 29.19; -1.93 0.66 29.19; -1.93 5.04 27.40; -1.93 3.15 27.40; -3.48 2.56 26.50; -3.48 0.66 26.50; -0.38 5.05 24.71; -0.38 3.15 24.71; -1.93 2.56 23.81; -1.93 0.66 23.81; -1.92 5.05 22.02; -1.93 3.15 22.01; -3.49 2.56 21.13; -3.49 0.67 21.14; -6.56 5.06 19.33; -0.38 3.16 19.30; -1.96 2.58 18.33; -1.94 0.67 18.49; -5.03 4.91 37.90; -5.03 3.17 38.10; -0.38 2.58 37.34; -0.38 0.68 37.26; -3.48 5.03 35.42; -3.48 3.14 35.46; -5.03 2.56 34.58; -5.03 0.66 34.56; -5.03 5.04 32.77; -5.03 3.14 32.77; -6.58 2.56 31.88; -6.58 0.66 31.88; -3.48 5.04 30.08; -3.48 3.14 30.09; -5.03 2.56 29.19; -5.03 0.66 29.19; -5.03 5.04 27.40; -5.03 3.15 27.40; -6.58 2.56 26.50; -6.58 0.66 26.50; -3.48 5.05 24.71; -3.48 3.15 24.70; -5.04 2.56 23.81; -5.03 0.66 23.82; -5.04 5.05 22.03; -5.04 3.15 22.02; -6.58 2.57 21.10; -6.57 0.67 21.11; -3.48 5.05 19.37; -3.50 3.16 19.35; -5.02 2.65 18.31; -5.00 0.73 18.43; -0.66 2.61 6.00; -3.76 1.73 6.00; -4.96 3.47 6.77; -1.86 0.87 6.76; -2.48 3.32 7.10; -5.58 1.03 7.11; -0.60 4.29 7.91; -3.70 0.06 7.91; -5.05 2.53 8.81; -1.94 1.82 8.80; -3.21 3.47 9.69; -0.12 0.87 9.70; -0.68 3.36 10.05; -3.76 0.98 10.02; -5.01 4.33 10.87; -1.92 0.04 10.92; -3.39 2.48 11.76; -0.28 1.76 11.81; -1.56 3.44 12.63; -4.62 0.88 12.78; -5.20 3.34 12.88; -2.08 0.97 13.03; -3.38 4.24 13.86; -0.25 4.86 13.85; -1.82 2.63 14.82; -5.01 2.06 14.83; -6.30 3.50 16.10; -3.18 0.92 15.41; -3.65 3.41 16.12; -0.60 0.99 15.67; -1.96 4.75 16.90; -4.93 0.21 16.71"}, "run_times": ["structure search with the learned potential PET-MAD and D3 (96 atoms): 170 s on 16 vCPUs (AMD EPYC).", "r²SCAN+rVV10 relaxation of the stack in our DFT code (96 atoms): 275 s on 16 vCPUs (AMD EPYC).", "r²SCAN+rVV10 gating of the stack with frozen ions in our DFT code (96 atoms): 302 s on 16 vCPUs (AMD EPYC).", "r²SCAN+rVV10 gating of the stack with relaxed ions in our DFT code (96 atoms): 2,338 s on 16 vCPUs (Intel Xeon).", "r²SCAN+rVV10 dielectric response of the bulk crystal in our DFT code (4 atoms): 18 s on 16 vCPUs (AMD EPYC)."]}